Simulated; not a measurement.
{"formula": "Na2Mn(CO3)2", "space_group": "R-3", "property": "effective masses", "method": {"name": "r²SCAN+U without spin–orbit coupling or phonons, as the bare bands' conductivity masses, averaged over each edge's carriers at 300 K", "program": "The DFT code and BoltzTraP2 26.3.1"}, "notes": ["A carrier's mass is the harmonic mean over directions.", "The distance to the next band is the least at one k-point, among the states within 0.1 eV of the edge.", "The masses are averaged over magnetic domains.", "The moments are held in their order, which a real crystal may have lost at 300 K. Another order, even of nearly the same energy, can halve or double a heavy mass.", "These masses can depend strongly on the U, and with the same U two codes differed by a quarter in one of our tests. Real carriers in such a crystal may hop as small polarons, which are left out.", "The remaining notes are on the crystal's structure and ground state.", "In our tests on oxides of divalent Mn or Ni, the gap in r²SCAN with a U was mostly too narrow, by up to 1.8 eV.", "r²SCAN+U can choose the wrong magnetic order, or give one to a crystal that really has none."], "caution": "Some of these results are doubtful; see the notes after them.", "values": {"electron_mass_mₑ": 1.1, "electron_masses_by_direction_mₑ": {"in the ab plane": 1.0, "along c": 1.3}, "electron_density_of_states_mass_mₑ": 1.0, "effective_density_of_conduction_states_at_300_K_per_cm3": 2.6e+19, "distance_to_the_next_conduction_band_of_its_spin_eV": 0.53, "hole_mass_mₑ": 4.4, "hole_masses_by_direction_mₑ": {"in the ab plane": 3.4, "along c": 10}, "hole_density_of_states_mass_mₑ": 6.6, "effective_density_of_valence_states_at_300_K_per_cm3": 4.3e+20, "distance_to_the_next_valence_band_of_its_spin_eV": 0.07}, "structure": {"cell": {"a": 4.985, "c": 16.76}, "sites": [["Na", "6c", 0, 0, 0.1939], ["Mn", "3a", 0, 0, 0], ["C", "6c", 0, 0, 0.4128], ["O", "18f", 0.0503, 0.4434, 0.2527]], "relaxed_in": "r²SCAN+U (U = 1.7 eV on Mn)", "starting_structure": "a calculated one, made by putting other elements into a structure from the Materials Project or the Crystallography Open Database and relaxing it with the learned potential PET-OMat"}, "ground_state": {"method": "r²SCAN+U", "program": "dft", "energy_above_hull_meV_per_atom": 0, "magnetic_order": "antiferromagnetic"}, "notes_on_the_results": {"notes": ["The magnetic cell is twice as large as the crystal's primitive cell. That folds the bands, so the next band can be the same one, brought from another wavevector."], "on_the_method": {"known_error": "We have no test on magnets or on bands as narrow as its holes', whose masses depend strongly on the functional and the U, and whose real carriers often hop as small polarons."}}, "run_times": {"this_property": ["r²SCAN+U single point with band energies, 5 runs (22 atoms, 160 k-points, spin-polarised): from 26 s (bands at 299 k-points) to 67 s (bands at 320 k-points) on 16 vCPUs, summing to 3.9 min.", "BoltzTraP2, band interpolation and Boltzmann transport (22 atoms, 6 bands, 533 irreducible k-points): 13 s on 4 vCPUs (AMD EPYC).", "Together these used 63 vCPU-minutes."]}}